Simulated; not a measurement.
{"formula": "SiC", "space_group": "P6_3mc", "property": "point defect", "of": {"defect": "interstitial H"}, "method": {"name": "r²SCAN supercell at one k-point, searched from several starting structures in PBEsol, corrected for its size, and set against HSE06's band edges, with the energies of the states that are stable or nearly so from a larger supercell of 184 atoms", "program": "VASP 6.6.1, with our DFT code for the band edges and the permittivity, and pydefect 0.10.1 for the correction", "known_error": "Hydrogen's levels were 0.07 eV from measured ones on average in eight semiconductors, though in wide gaps it came out deep where a shallow state is also seen; formation energies were 0.5 eV off for Schottky and Frenkel pairs, nearly all in halides, and a like calculation of neutral oxygen vacancies was 0.8 eV off; those tests had no larger supercell."}, "notes": ["Charges from +1 to −1 were calculated, in a supercell of 96 atoms whose images lie 10.1 Å apart. There, at one mean-value k-point, away from Γ, VASP relaxed 18 defect structures with PBEsol, and then, with r²SCAN, the best at each charge that the defect held. A relaxation stops, often at its first step in the second functional, once it is predicted to gain under 4 meV more in the first or 8 meV in the second, and that gain is counted. One that runs out of steps may have up to 50 meV left. The size correction (after Kumagai and Oba) uses a static permittivity of 9.8 to 10.4 by axis.", "H₂ is taken as no richer than at 1000 K and 1 bar, and all else is at 0 K.", "Only its likeliest places were calculated, so a lower one may have been missed. Only the nearest neighbours are listed, so longer bonds may be left out. HSE06 often makes so wide a gap too narrow, by a few tenths of an eV or, in the widest, by over 2 eV, so levels may lie further from one edge or both than is given, and one just inside the true gap may be missed. The edges' error also passes into the formation energies of charged states, and of those with a shallow or localised carrier.", "The remaining notes are on the crystal's structure and ground state.", "A crystal with this formula and space group has been made, but this one began from another, predicted structure, and needn't have the same arrangement of atoms.", "The gap in r²SCAN is typically 20 to 30% too narrow, by our tests."], "caution": "The crystal's structure or ground state is in some doubt; see the notes after the results.", "structure": {"cell": {"a": 3.078, "c": 10.076}, "sites": [["Si", "2a", 0, 0, 0], ["Si", "2b", "1/3", "2/3", 0.2501], ["C", "2a", 0, 0, 0.1874], ["C", "2b", "1/3", "2/3", 0.4381]], "relaxed_in": "r²SCAN", "starting_structure": "a calculated one from the Alexandria database"}, "values": {"host_band_gap_eV": 3.14, "stable_charges": [1, -1], "transition_levels": [{"charges": "+1/-1", "above_valence_band_eV": 1.82, "below_conduction_band_eV": 1.32}], "formation_energy_with_fermi_level_at_valence_band_top_eV": {"+1": 1.35, "0": 3.75, "-1": 5.0}, "formation_energy_with_fermi_level_in_mid_gap_eV": 2.92, "growth_for_these_energies": {"favours_the_defect": "most", "chemical_potentials_from_elements_at_0_K_eV": {"H": -0.71}, "in_equilibrium_with": ["H₂ gas at 1000 K and 1 bar"]}}, "ground_state": {"method": "r²SCAN", "program": "our DFT code", "energy_above_hull_meV_per_atom": 0, "magnetic_order": "none"}, "notes_on_the_results": {"notes": ["Aligned by the mean electrostatic potential, HSE06's valence-band top lies 0.49 eV below r²SCAN's, and its conduction-band bottom 0.04 eV above r²SCAN's, whose gap is 2.61 eV with the supercell's settings. Unless it is said below, a deep level stays put while those edges move, so its depth changes by that edge's shift.", "With r²SCAN, VASP also relaxed the states that are stable or nearly so in a larger supercell, of 184 atoms whose images lie 13.0 Å apart, and corrected them likewise. That changed their energies by −0.01 eV at +1, +0.01 eV at 0 and −0.01 eV at −1. The results include those changes, while the structures and any other state's energy are the first cell's. Counting from the valence-band top, the first cell alone gave (+1/−1) at 1.82 eV.", "The level (+1/−1) takes more than one electron at once (negative U), and there the charge 0 lies 0.58 eV higher.", "At a charge of +1, it has 1 C at 1.12 Å. At a charge of −1, it has 4 Si at 1.79 to 1.83 Å.", "The remaining notes are on the crystal's structure and ground state.", "Another structure of this formula is level with the crystal within the error of its estimate. The estimate rests on a stored DFT result in VASP's r²SCAN, shifted by a fit to the scale of our DFT code's r²SCAN. Only the shift depends on a structure that a learned potential relaxed."]}, "run_times": {"this_property": ["Our DFT code, r²SCAN single point (8 atoms, 192 k-points): 10 s on 4 vCPUs (Intel Xeon).", "Our DFT code, HSE06 single point with band energies (8 atoms, 192 k-points, bands at 2 k-points): 10 s on 16 vCPUs (Intel Xeon).", "Our DFT code, r²SCAN single point with band energies (8 atoms, 300 k-points, bands at 4 k-points): 7 s on 4 vCPUs (Intel Xeon).", "Our DFT code, r²SCAN DFPT Γ-point phonons, permittivity and Born charges with their ground state (8 atoms, 192 k-points, 192-point k-mesh for the density and further k-points of its own for the field's response): 13 s on 16 vCPUs (Intel Xeon).", "pydefect, finite-size charge corrections, 19 runs: 2 to 4 s each on 4 vCPUs (AMD EPYC), summing to 51 s.", "Its runs, timed or not, include those on the perfect crystal, and any on an element, but not those behind its hull of competing phases."]}}